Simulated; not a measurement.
{"formula": "MnSiO3", "space_group": "P2_1/c", "property": "relaxed structure and ground state", "method": {"name": "r²SCAN+D3", "program": "dft", "in_general": "The crystal is relaxed with density functional theory in a plane-wave PAW code, using r²SCAN+D3, with spin. That is r²SCAN, a meta-GGA functional, with the D3(BJ) correction for dispersion forces. DFT starts from a learned potential's guess (PET-MAD or PET-OMat) where that lies near the starting structure, and from the starting structure too where the guess goes far. A few collinear magnetic orders are tried wherever a moment survives, and the relaxation keeps the starting symmetry unless such an order lowers it. All this is at 0 K, for perfectly ordered crystals, without zero-point energy, spin–orbit coupling or a Hubbard U. D3 adds an attraction between pairs of atoms, whose strength goes by their elements and their numbers of neighbours. It is used with Becke–Johnson damping and without its three-body term. D4 has one, but its pair terms differ too, since they depend on charges and have other fitted numbers. In the binding between layers, chains or molecules, that difference outweighed the triples in about half of 38 crystals that we compared. For some elements the pairs' strength can change abruptly with the number of neighbours, which put steps of up to 75 meV per atom in the energies of their measured crystals as we scaled the cells. Such steps turned up with Cr, Mn, Fe, Co, Ni, Ge, Mo, Tc, Ru, Pd, In, Sn, W, Re, Tl and Pb, though seldom with some of them."}, "notes": ["The dispersion term of r²SCAN+D3 can change abruptly with an atom's number of neighbours. As we scaled measured crystals' cells, this put steps of up to 75 meV per atom in the energies of some with Mn. We didn't check this crystal or its elements' references for such a step. One could make its cell and energy wrong."], "caution": "Some of these results are doubtful; see the notes after them.", "structure": {"cell": {"a": 9.564, "b": 9.177, "c": 5.276, "beta": 103.05}, "sites": [["Mn", "4e", 0.247, 0.0104, 0.4759], ["Mn", "4e", 0.2491, 0.6484, 0.482], ["Si", "4e", 0.0525, 0.1658, 0.8057], ["Si", "4e", 0.455, 0.1625, 0.2418], ["O", "4e", 0.1037, 0.2083, 0.1185], ["O", "4e", 0.1213, 0.6605, 0.7664], ["O", "4e", 0.1308, 0.0185, 0.7525], ["O", "4e", 0.3715, 0.6625, 0.1927], ["O", "4e", 0.3813, 0.0049, 0.2196], ["O", "4e", 0.3951, 0.2411, 0.478]], "relaxed_in": "r²SCAN+D3", "starting_structure": "a measured one from the Crystallography Open Database", "before_relaxation": {"space_group": "P2_1/c", "cell": {"a": 9.627, "b": 9.179, "c": 5.298, "beta": 103.29}, "sites": [["Mn", "4e", 0.2465, 0.0181, 0.4757], ["Mn", "4e", 0.249, 0.6507, 0.4809], ["Si", "4e", 0.0498, 0.1646, 0.805], ["Si", "4e", 0.4569, 0.1615, 0.2431], ["O", "4e", 0.1017, 0.2106, 0.1166], ["O", "4e", 0.1226, 0.659, 0.768], ["O", "4e", 0.1294, 0.0185, 0.7544], ["O", "4e", 0.3709, 0.6587, 0.1921], ["O", "4e", 0.3794, 0.0058, 0.2156], ["O", "4e", 0.3976, 0.2367, 0.4846]]}}, "values": {"volume_Å3_per_atom": 11.28, "density_g_per_cm3": 3.86, "formation_energy_eV_per_atom": -2.644, "band_gap_eV": 2.67, "least_direct_gap_eV": 2.7, "magnetic_order": "antiferromagnetic", "net_spin_moment_μB_per_formula_unit": 0.0, "largest_atomic_spin_moment_μB": 4.17}, "measured": ["Measured at an unlisted temperature: a = 9.627 Å, b = 9.179 Å, c = 5.298 Å and β = 103.29° (Tokonami et al., Mineralogical Journal 9, 424, 1979; COD 1544671). That crystal was made under high pressure. The relaxed volume is 1.0% smaller. In the measured cell, the relaxed fractional coordinates put every atom within 0.08 Å of its measured place."], "notes_on_the_results": {"notes": ["Relaxed MnSiO₃: space group P2_1/c, 40 atoms in the primitive cell, 11.28 Å³ per atom, 3.86 g/cm³", "Neighbours: Mn1 has 6 O (4 at 2.03 to 2.15 and 2 at 2.55 to 2.75 Å) [1 more O at 3.09 Å]. Mn2 has 6 O at 2.11 to 2.29 Å [MnO₆ octahedron, angles 79 to 97°]. Si1 and Si2 have 4 O at 1.60 to 1.66 Å [SiO₄ tetrahedron, angles 103 to 115°]. O1 and O6 have 2 Si at 1.64 to 1.66 Å (134 to 140° apart) and 1 Mn at 2.55 to 2.75 Å. O2 and O4 have 1 Si at 1.62 Å and 3 Mn at 2.13 to 2.29 Å. O3 and O5 have 1 Si at 1.60 Å and 2 Mn at 2.03 to 2.12 Å. The shortest Mn–Si distance is 2.92 Å, Mn–Mn 2.99 Å and Si–Si 3.06 Å.", "DFT ends in this structure both from the starting structure and from a learned potential's guess.", "Formation energy: −2.644 eV per atom, from antiferromagnetic δ-Mn (space group Im-3m, not its usual form), Si (space group Fd-3m) and O₂ molecules.", "D3's coefficients for Mn aren't steady in this crystal. As its lengths go from 85% to 102%, their change moves D3's energy by 36 meV per atom, by the program s-dftd3. In our tests of HSE06+D3, crystals in which it moved by over 8 meV per atom typically came out 2% larger in volume than in r²SCAN+rVV10, and others 3% smaller. So this cell and its energy may be false.", "Magnetism: antiferromagnetic, with no net moment. Spins are opposed in all of the Mn1–Mn2 pairs at 2.99 Å and in all at 3.04 Å. The spins form alternating (1 0 −1) layers, 2.5 Å apart. The moments within atomic spheres, whose radii are about 0.4 of each atom's shortest bond and so grow with it, are Mn1 ±4.05, Mn2 ±4.17, O2 ±0.03, O4 ±0.03 μB.", "This is the lowest state found from 52 collinear starts. On the structure relaxed from parallel spins, rougher runs with fewer k-points give the states these energies in meV per Mn, by the share of pairs that are opposed: this order (all of Mn1–Mn2 at 3.05 Å, all of Mn2–Mn2 at 3.21 Å, all of Mn1–Mn1 at 4.78 Å and all at 4.81 Å), −23; all of Mn1–Mn2 at 3.05 Å, all of Mn2–Mn2 at 3.21 Å, none of Mn1–Mn1 at 4.78 Å and all at 4.81 Å, −22; all of Mn1–Mn2 at 3.05 Å, all of Mn2–Mn2 at 3.21 Å, all of Mn1–Mn1 at 4.78 Å and none at 4.81 Å, −22; parallel, 0. With each relaxed and with the full k-points, this state lies 27 meV per Mn below parallel spins. The list leaves out further states, from −22 up.", "Band gap (r²SCAN+D3): 2.67 eV, indirect, from a point near k = (0.3, 0.01, −0.45) to Γ. The least direct gap is 2.70 eV, at Γ. Here k is in the reciprocal axes of the conventional cell."], "on_the_method": {"caveats": ["D3's coefficients for Mn aren't steady in this crystal. As its lengths go from 85% to 102%, their change moves D3's energy by 36 meV per atom, by the program s-dftd3. In our tests of HSE06+D3, crystals in which it moved by over 8 meV per atom typically came out 2% larger in volume than in r²SCAN+rVV10, and others 3% smaller. So this cell and its energy may be false.", "D3's coefficients change steeply with this crystal's size, which may have given it a false cell, energy, modulus or magnetic order."]}}, "run_times": {"this_calculation": ["The learned potential PET-OMat, first guess at the structure, which DFT may not use (40 atoms): 13 s on 4 vCPUs (Intel Xeon).", "r²SCAN+D3 single point, 60 runs (spin-polarised): from 6 s (40 atoms, 16 k-points, light settings) to 65 s (40 atoms, 84 k-points) on 16 vCPUs, summing to 16 min.", "r²SCAN+D3 relaxation, 5 runs (40 atoms, spin-polarised): from 11 s (16 k-points, 5 steps) to 73 s (24 k-points, 7 steps) on 16 vCPUs, summing to 3.6 min.", "r²SCAN+D3 single point with band energies, 3 runs (40 atoms, 84 k-points, spin-polarised): from 38 s (bands at 17 k-points) to 1.9 min (bands at 67 k-points) on 16 vCPUs (AMD EPYC), summing to 3.4 min.", "s-dftd3, D3 dispersion energies at several volumes (40 atoms): 2 s on 4 vCPUs (AMD EPYC).", "Together these used 6.2 vCPU-hours."]}}